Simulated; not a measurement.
{"formula": "LiBaLaS3", "space_group": "Pnma", "property": "relaxed structure and formation energy", "method": {"name": "r²SCAN", "program": "dft", "known_error": "On compounds other than oxides and halides in our tests, it missed measured formation enthalpies by 0.06 eV per atom and volumes by 1.6% on average. Its competing phases and elements may have used any of our builds. Put on one zero, their energies agreed within 0.13 meV per atom in nine of ten, but about one magnetic run in fifty ended in another state."}, "notes": ["A learned potential took the relaxation's first steps, and DFT finished it. No distortion of lower symmetry was looked for, except any that an order of spins or orbitals brings, so the crystal may be unstable against one.", "The hull is built from a list of measured and predicted phases of these elements, in the same method. Most of those were relaxed by a learned potential and then loosely by DFT, which in a few left the potential's cell as it was.", "A label such as S1 counts that element's sites, in the structure's order.", "The gap in r²SCAN is typically 20 to 30% too narrow, by our tests."], "caution": "Some of these results are doubtful; see the notes after them.", "values": {"formation_energy_eV_per_atom": -2.28, "energy_above_hull_meV_per_atom": 0, "cohesive_energy_eV_per_atom": 5.01, "band_gap_eV": 2.23, "gap_is_direct": true, "least_direct_gap_eV": 2.23, "density_g_per_cm3": 4.32, "volume_Å3_per_atom": 24.3, "magnetic_order": "none", "dimensions_of_bonding": 3, "is_polar": false, "nearest_neighbours_Å": {"Li–S": 2.39, "La–S": 2.94, "Ba–S": 3.15}, "neighbours": {"Li": "4 S (1 at 2.39 and 3 at 2.40 Å) [LiS₄ tetrahedron, angles 102 to 130°]", "Ba": "7 S at 3.15 to 3.29 Å [1 more S at 3.65 Å]", "La": "7 S at 2.94 to 3.03 Å", "S1": "1 Li at 2.39 Å, 3 La (2 at 2.94 and 1 at 3.00 Å) and 2 Ba at 3.29 Å", "S2": "2 Li at 2.40 Å (130° apart), 2 La at 3.02 and 3.03 Å and 2 Ba at 3.25 Å", "S3": "1 Li at 2.40 Å, 2 La at 2.97 Å and 3 Ba (1 at 3.15 and 2 at 3.24 Å)"}, "shortest_distances_of_other_pairs_Å": {"Li–Ba": 3.42, "Li–La": 3.69}, "lowest_mixture_of_other_formulas": [{"formula": "BaLa2S4", "space_group": "Pnma", "share_of_atoms": 0.583, "formation_energy_eV_per_atom": -2.512, "structure_is_by_analogy": true}, {"formula": "Li2S", "space_group": "Fm-3m", "share_of_atoms": 0.25, "formation_energy_eV_per_atom": -1.511, "structure_is_from": "the Materials Project"}, {"formula": "BaS", "space_group": "Fm-3m", "share_of_atoms": 0.167, "formation_energy_eV_per_atom": -2.428, "structure_is_from": "the Materials Project"}], "energy_above_that_mixture_meV_per_atom": -32}, "structure": {"cell": {"a": 11.445, "b": 4.343, "c": 11.734}, "sites": [["Li", "4c", 0.2495, 0.25, 0.2097], ["Ba", "4c", 0.1816, 0.25, 0.4947], ["La", "4c", 0.0088, 0.25, 0.8212], ["S", "4c", 0.1115, 0.25, 0.0564], ["S", "4c", 0.2713, 0.25, 0.7934], ["S", "4c", 0.4513, 0.25, 0.153]], "relaxed_in": "r²SCAN", "before_relaxation": {"source": "a guess, made by putting other elements into another crystal's structure, and relaxing or resizing it with learned potentials", "space_group": "Pnma", "cell": {"a": 11.441, "b": 4.325, "c": 11.715}, "sites": [["Li", "4c", 0.2497, 0.25, 0.2098], ["Ba", "4c", 0.1822, 0.25, 0.4948], ["La", "4c", 0.0085, 0.25, 0.8202], ["S", "4c", 0.1111, 0.25, 0.0556], ["S", "4c", 0.2716, 0.25, 0.7944], ["S", "4c", 0.4515, 0.25, 0.153]]}}, "notes_on_the_results": {"notes": ["Through its 4 S, Li shares edges with 3 Ba and 4 La, and corners with 2 Li (Li–S–Li 130°), 3 Ba and 1 La. Through its 7 S, Ba shares faces with 2 Ba, edges with 3 Li, 2 Ba and 6 La, and corners with 3 Li and 4 La. Through its 7 S, La shares edges with 4 Li, 6 Ba and 4 La, and corners with 1 Li, 4 Ba and 2 La.", "The formation energy is relative to bcc Li, bcc Ba, double hcp La and orthorhombic S₈.", "Learned potentials relaxed some other structures of this formula and put them higher, and DFT didn't calculate them, so one may still be lower.", "The relaxed crystal is itself among the listed phases, one built by analogy with a form of BaLaCuS₃.", "No moments survive from a start with parallel spins.", "The band gap is direct, at Γ."]}, "run_times": {"relaxation_and_ground_state": ["The learned potential PET-MAD, first guess at the structure, which DFT may not use (24 atoms): 9 s on 4 vCPUs (Intel Xeon).", "r²SCAN single point (24 atoms, 20 k-points, spin-polarised): 82 s on 4 vCPUs (Intel Xeon).", "r²SCAN single point (24 atoms, 84 k-points): 19 s on 16 vCPUs (Intel Xeon).", "r²SCAN relaxation (24 atoms, 20 k-points, 6 steps): 16 s on 16 vCPUs (Intel Xeon).", "r²SCAN single point with band energies (24 atoms, 20 k-points, bands at 54 k-points): 26 s on 16 vCPUs (Intel Xeon).", "r²SCAN single point with band energies (24 atoms, 20 k-points, bands at 4 k-points): 28 s on 4 vCPUs (Intel Xeon).", "Together these used 24 vCPU-minutes."]}}